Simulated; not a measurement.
{"formula": "Cu3SF2", "space_group": "Imm2", "property": "plasma frequency and Fermi velocity", "method": {"name": "r²SCAN", "program": "The DFT code and BoltzTraP2 26.3.1", "known_error": "In our tests on 28 metals, its plasma frequencies missed the measured ones by 13% in the median and were mostly too high, most of all in the magnets Fe and FeSn, at 1.7 and 2.6 times the measured."}, "notes": ["BoltzTraP2 interpolated the bands from 1178 irreducible k-points. The sums over the Fermi surface are at 300 K, without spin–orbit coupling. The plasma frequency is Drude's, unscreened. All electrons are taken to have one mean free path λ, which isn't calculated. Correlations that make electrons heavier are left out."], "caution": "Some of these results are doubtful; see the notes after them.", "structure": {"cell": {"a": 4.305, "b": 10.86, "c": 3.215}, "sites": [["Cu", "2a", 0, 0, 0], ["Cu", "4d", 0, 0.3469, 0.1287], ["S", "2b", 0, 0.5, 0.6336], ["F", "4d", 0, 0.2209, 0.6267]], "relaxed_in": "r²SCAN", "starting_structure": "a calculated one from the Alexandria database"}, "values": {"plasma_frequency_eV": 2.92, "rms_fermi_velocity_1e5_m_per_s": 3.6, "resistivity_times_mean_free_path_1e-16_ohm_m2": 21.6, "lowest_plasma_frequency_eV": 0.8, "highest_plasma_frequency_eV": 4.88, "resistivity_times_mean_free_path_along_best_axis_1e-16_ohm_m2": 7.89, "resistivity_times_mean_free_path_along_worst_axis_1e-16_ohm_m2": 228}, "ground_state": {"method": "r²SCAN", "program": "dft", "energy_above_hull_meV_per_atom": 101, "magnetic_order": "none"}, "notes_on_the_results": {"notes": ["The plasma frequency is 4.88 eV along c, 1.05 along b and 0.80 along a, with a root mean square of 2.92. On their own k-mesh, these sums have 0.31 states per eV and atom at the Fermi level.", "The resistivity times λ is 7.89 × 10⁻¹⁶ Ω m² along c, 131 along b and 228 along a, with a harmonic mean of 21.6.", "Its free electrons move almost only along one direction. Such a metal often opens a gap by a Peierls distortion, which needs a larger cell or less symmetry than the relaxation allows."]}, "run_times": {"this_property": ["r²SCAN single point with band energies, 4 runs (6 atoms, 576 k-points): from 22 s (bands at 192 k-points) to 94 s (bands at 320 k-points) on 4 vCPUs, summing to 2.9 min.", "r²SCAN single point with band energies (6 atoms, 576 k-points, bands at 1,178 k-points): 14 s on 16 vCPUs (AMD EPYC).", "BoltzTraP2, band interpolation and Boltzmann transport, 3 runs (6 atoms, 2 bands): from 2 s (192 irreducible k-points) to 7 s (1,178 irreducible k-points) on 4 vCPUs (Intel Xeon), summing to 12 s.", "Together these used 16 vCPU-minutes."]}}